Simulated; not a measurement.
{"material": "amorphous Si₀.₈Sn₀.₂O₁.₂₂N₀.₅₂ on GaN", "family": "amorphous insulators on GaN and silicon carbide", "design": {"channel": "GaN", "host": "Si", "guest": "Sn", "share": 0.2, "nitrogen": 0.3}, "what": "one periodic stack of amorphous Si₀.₈Sn₀.₂O₁.₂₂N₀.₅₂ and GaN(0001), with two interfaces", "formula": "Ga120Sn9H18N146O60Si36", "method": "Quenched from the melt with the learned potential PET-MAD, and partly relaxed in r²SCAN with the channel's inner planes held. The barriers use this stack's line-up, HSE06 edges for the channel, and dielectric-dependent PBE0 edges for the vibrating glass. The channel is two mirrored halves, whose backs are capped with hydrogen and face each other across a gap.", "check_against_measurements": {"summary": "Barriers for holes were compared with 18 photoemission values from three groups, mostly of simple oxides on GaN. A change of insulator within one group's values was 0.63 eV off, against 1.03 eV for predicting no change, but among the metal oxides alone it was hardly better than predicting no change. Barriers for electrons failed the same check (1.6 eV off, no better than no change), and oxynitrides, the interface's own dipole and the other properties are unchecked.", "properties": {"barrier for holes": {"bar": "missed, with an error in a change of 0.63 eV, where 0.5 was allowed and predicting no change gives 1.03", "least_change_taken_as_resolved": "0.65 eV"}}, "failed": {"barrier for electrons": "an error in a change of 1.63 eV, against a bar of 0.50 and 1.60 for predicting no change"}}, "known_limit": "Against 12 measured cases on GaN and SiC, ten of this method's conduction edges were within about 0.8 eV, as often high as low. MgO's was about 3 eV too low, and that of an oxide of Al and Ti 1.5 eV too high. So a change in the barrier for electrons between insulators was no better than predicting none.", "caveats": ["By our own rule, a cell is partly crystallised if its cations' strongest Bragg peak is over half a perfect crystal's. Glassy ones have 0.15 to 0.4 of it, and some lie between.", "The hybrid's gaps of these glasses can miss those of real films by about 2 eV either way. Silica's is 9.9 eV against a measured 8.9 (Afanas'ev and Stesmans, 2000), and MgO's barriers on GaN are 2.3 eV for holes and 0.1 for electrons, against a measured 1.2 and 2.8 (Supardan and colleagues, 2019)."], "against_photoemission": "This very pair wasn't compared. In the check's SiO₂ on GaN, the barrier for holes is within 0.1 eV of the median of 2 series of measurements (whose values span 1.2 eV). Nitrogen moves the valence edge, and this design may miss by another amount.", "quench_ps": 13.8, "partly_crystallised": false, "strongest_bragg_peak_of_the_cations": 0.223, "barriers_ev": {"electrons": null, "holes": null}, "r2scan_gap_at_one_k_point_ev": 0.002, "largest_force_left_ev_angstrom": 0.098, "structure_from_learned_potential": {"lattice_angstrom": [[9.567, 5.524, 0.0], [-9.567, 5.524, 0.0], [0.0, 0.0, 49.06]], "sites_fractional": [["Ga", 0.0019, 0.4987, 0.5685], ["Ga", 0.1658, 0.8336, 0.5658], ["Ga", 0.0008, 0.007, 0.5786], ["Ga", 0.1707, 0.3385, 0.5742], ["Ga", 0.3376, 0.6728, 0.5714], ["Ga", 0.3452, 0.1693, 0.574], ["Ga", 0.5008, 0.5036, 0.5696], ["Ga", 0.667, 0.8334, 0.5707], ["Ga", 0.5066, 0.0001, 0.5702], ["Ga", 0.6722, 0.333, 0.57], ["Ga", 0.8272, 0.6574, 0.5744], ["Ga", 0.8366, 0.1725, 0.5713], ["N", 0.1692, 0.6692, 0.5579], ["N", 0.3359, 0.9998, 0.5593], ["N", 0.173, 0.1677, 0.5629], ["N", 0.3337, 0.5026, 0.5588], ["N", 0.5018, 0.8334, 0.557], ["N", 0.505, 0.3365, 0.5593], ["N", 0.6705, 0.6683, 0.5588], ["N", 0.838, 0.0028, 0.5604], ["N", 0.6703, 0.169, 0.5573], ["N", 0.8346, 0.5009, 0.5573], ["N", 0.9961, 0.834, 0.5631], ["N", 0.006, 0.3324, 0.5575], ["Ga", 0.1675, 0.6659, 0.5178], ["Ga", 0.3353, 0.0017, 0.5184], ["Ga", 0.167, 0.1667, 0.5209], ["Ga", 0.3323, 0.4997, 0.5189], ["Ga", 0.5002, 0.833, 0.5181], ["Ga", 0.5006, 0.3336, 0.5189], ["Ga", 0.6675, 0.6671, 0.5189], ["Ga", 0.8347, 0.0008, 0.5199], ["Ga", 0.668, 0.1673, 0.5181], ["Ga", 0.833, 0.5003, 0.5182], ["Ga", 0.9968, 0.8337, 0.5197], ["Ga", 0.0009, 0.3323, 0.5184], ["N", 0.0, 0.5, 0.5059], ["N", 0.1667, 0.8333, 0.5059], ["N", 0.0, 0.0, 0.5059], ["N", 0.1667, 0.3333, 0.5059], ["N", 0.3333, 0.6667, 0.5059], ["N", 0.3333, 0.1667, 0.5059], ["N", 0.5, 0.5, 0.5059], ["N", 0.6667, 0.8333, 0.5059], ["N", 0.5, 0.0, 0.5059], ["N", 0.6667, 0.3333, 0.5059], ["N", 0.8333, 0.6667, 0.5059], ["N", 0.8333, 0.1667, 0.5059], ["Ga", 0.0, 0.5, 0.466], ["Ga", 0.1667, 0.8333, 0.466], ["Ga", 0.0, 0.0, 0.466], ["Ga", 0.1667, 0.3333, 0.466], ["Ga", 0.3333, 0.6667, 0.466], ["Ga", 0.3333, 0.1667, 0.466], ["Ga", 0.5, 0.5, 0.466], ["Ga", 0.6667, 0.8333, 0.466], ["Ga", 0.5, 0.0, 0.466], ["Ga", 0.6667, 0.3333, 0.466], ["Ga", 0.8333, 0.6667, 0.466], ["Ga", 0.8333, 0.1667, 0.466], ["N", 0.1667, 0.6667, 0.453], ["N", 0.3333, 1.0, 0.453], ["N", 0.1667, 0.1667, 0.453], ["N", 0.3333, 0.5, 0.453], ["N", 0.5, 0.8333, 0.453], ["N", 0.5, 0.3333, 0.453], ["N", 0.6667, 0.6667, 0.453], ["N", 0.8333, 1.0, 0.453], ["N", 0.6667, 0.1667, 0.453], ["N", 0.8333, 0.5, 0.453], ["N", 0.0, 0.8333, 0.453], ["N", 1.0, 0.3333, 0.453], ["Ga", 0.1667, 0.6667, 0.4131], ["Ga", 0.3333, 1.0, 0.4131], ["Ga", 0.1667, 0.1667, 0.4131], ["Ga", 0.3333, 0.5, 0.4131], ["Ga", 0.5, 0.8333, 0.4131], ["Ga", 0.5, 0.3333, 0.4131], ["Ga", 0.6667, 0.6667, 0.4131], ["Ga", 0.8333, 1.0, 0.4131], ["Ga", 0.6667, 0.1667, 0.4131], ["Ga", 0.8333, 0.5, 0.4131], ["Ga", 0.0, 0.8333, 0.4131], ["Ga", 1.0, 0.3333, 0.4131], ["N", 0.0, 0.5, 0.4], ["N", 0.1667, 0.8333, 0.4], ["N", 0.0, 0.0, 0.4], ["N", 0.1667, 0.3333, 0.4], ["N", 0.3333, 0.6667, 0.4], ["N", 0.3333, 0.1667, 0.4], ["N", 0.5, 0.5, 0.4], ["N", 0.6667, 0.8333, 0.4], ["N", 0.5, 0.0, 0.4], ["N", 0.6667, 0.3333, 0.4], ["N", 0.8333, 0.6667, 0.4], ["N", 0.8333, 0.1667, 0.4], ["Ga", 0.0, 0.5, 0.3602], ["Ga", 0.1667, 0.8333, 0.3602], ["Ga", 0.0, 0.0, 0.3602], ["Ga", 0.1667, 0.3333, 0.3602], ["Ga", 0.3333, 0.6667, 0.3602], ["Ga", 0.3333, 0.1667, 0.3602], ["Ga", 0.5, 0.5, 0.3602], ["Ga", 0.6667, 0.8333, 0.3602], ["Ga", 0.5, 0.0, 0.3602], ["Ga", 0.6667, 0.3333, 0.3602], ["Ga", 0.8333, 0.6667, 0.3602], ["Ga", 0.8333, 0.1667, 0.3602], ["N", 0.1667, 0.6667, 0.3471], ["N", 0.3333, 1.0, 0.3471], ["N", 0.1667, 0.1667, 0.3471], ["N", 0.3333, 0.5, 0.3471], ["N", 0.5, 0.8333, 0.3471], ["N", 0.5, 0.3333, 0.3471], ["N", 0.6667, 0.6667, 0.3471], ["N", 0.8333, 1.0, 0.3471], ["N", 0.6667, 0.1667, 0.3471], ["N", 0.8333, 0.5, 0.3471], ["N", 0.0, 0.8333, 0.3471], ["N", 1.0, 0.3333, 0.3471], ["H", 0.3333, 1.0, 0.3263], ["H", 0.1667, 0.1667, 0.3263], ["H", 0.3333, 0.5, 0.3263], ["H", 0.5, 0.8333, 0.3263], ["H", 0.6667, 0.6667, 0.3263], ["H", 0.6667, 0.1667, 0.3263], ["H", 0.8333, 0.5, 0.3263], ["H", 0.0, 0.8333, 0.3263], ["H", 1.0, 0.3333, 0.3263], ["Ga", 0.9955, 0.4988, 0.0008], ["Ga", 0.1607, 0.8314, 0.9966], ["Ga", 0.9989, 0.0035, 0.9992], ["Ga", 0.1678, 0.3356, 0.0004], ["Ga", 0.3347, 0.6645, 0.9983], ["Ga", 0.3364, 0.1688, 0.9989], ["Ga", 0.4971, 0.4963, 0.0024], ["Ga", 0.6645, 0.8276, 0.003], ["Ga", 0.5086, 0.9977, 0.9989], ["Ga", 0.6658, 0.3364, 0.0005], ["Ga", 0.825, 0.6616, 0.9981], ["Ga", 0.8338, 0.1685, 0.0015], ["N", 0.1672, 0.6686, 0.0108], ["N", 0.3348, 0.9972, 0.0096], ["N", 0.1696, 0.1665, 0.0126], ["N", 0.3295, 0.4993, 0.0142], ["N", 0.4966, 0.8307, 0.014], ["N", 0.497, 0.3285, 0.0145], ["N", 0.666, 0.6596, 0.0156], ["N", 0.8317, 0.0003, 0.0136], ["N", 0.6674, 0.1689, 0.0129], ["N", 0.8316, 0.502, 0.0144], ["N", 0.996, 0.8333, 0.011], ["N", 0.9989, 0.3338, 0.0139], ["Ga", 0.1676, 0.6675, 0.0517], ["Ga", 0.3335, 0.9995, 0.0513], ["Ga", 0.1677, 0.1669, 0.0524], ["Ga", 0.3328, 0.5004, 0.0532], ["Ga", 0.4988, 0.8326, 0.053], ["Ga", 0.4996, 0.3326, 0.0534], ["Ga", 0.6674, 0.6652, 0.0539], ["Ga", 0.8335, 0.0001, 0.0532], ["Ga", 0.6667, 0.1672, 0.0528], ["Ga", 0.8329, 0.5009, 0.0531], ["Ga", 0.9989, 0.8326, 0.0516], ["Ga", 0.0001, 0.3337, 0.0532], ["N", 0.0, 0.5, 0.066], ["N", 0.1667, 0.8333, 0.066], ["N", 0.0, 0.0, 0.066], ["N", 0.1667, 0.3333, 0.066], ["N", 0.3333, 0.6667, 0.066], ["N", 0.3333, 0.1667, 0.066], ["N", 0.5, 0.5, 0.066], ["N", 0.6667, 0.8333, 0.066], ["N", 0.5, 0.0, 0.066], ["N", 0.6667, 0.3333, 0.066], ["N", 0.8333, 0.6667, 0.066], ["N", 0.8333, 0.1667, 0.066], ["Ga", 0.0, 0.5, 0.1059], ["Ga", 0.1667, 0.8333, 0.1059], ["Ga", 0.0, 0.0, 0.1059], ["Ga", 0.1667, 0.3333, 0.1059], ["Ga", 0.3333, 0.6667, 0.1059], ["Ga", 0.3333, 0.1667, 0.1059], ["Ga", 0.5, 0.5, 0.1059], ["Ga", 0.6667, 0.8333, 0.1059], ["Ga", 0.5, 0.0, 0.1059], ["Ga", 0.6667, 0.3333, 0.1059], ["Ga", 0.8333, 0.6667, 0.1059], ["Ga", 0.8333, 0.1667, 0.1059], ["N", 0.1667, 0.6667, 0.1189], ["N", 0.3333, 1.0, 0.1189], ["N", 0.1667, 0.1667, 0.1189], ["N", 0.3333, 0.5, 0.1189], ["N", 0.5, 0.8333, 0.1189], ["N", 0.5, 0.3333, 0.1189], ["N", 0.6667, 0.6667, 0.1189], ["N", 0.8333, 1.0, 0.1189], ["N", 0.6667, 0.1667, 0.1189], ["N", 0.8333, 0.5, 0.1189], ["N", 0.0, 0.8333, 0.1189], ["N", 1.0, 0.3333, 0.1189], ["Ga", 0.1667, 0.6667, 0.1588], ["Ga", 0.3333, 1.0, 0.1588], ["Ga", 0.1667, 0.1667, 0.1588], ["Ga", 0.3333, 0.5, 0.1588], ["Ga", 0.5, 0.8333, 0.1588], ["Ga", 0.5, 0.3333, 0.1588], ["Ga", 0.6667, 0.6667, 0.1588], ["Ga", 0.8333, 1.0, 0.1588], ["Ga", 0.6667, 0.1667, 0.1588], ["Ga", 0.8333, 0.5, 0.1588], ["Ga", 0.0, 0.8333, 0.1588], ["Ga", 1.0, 0.3333, 0.1588], ["N", 0.0, 0.5, 0.1719], ["N", 0.1667, 0.8333, 0.1719], ["N", 0.0, 0.0, 0.1719], ["N", 0.1667, 0.3333, 0.1719], ["N", 0.3333, 0.6667, 0.1719], ["N", 0.3333, 0.1667, 0.1719], ["N", 0.5, 0.5, 0.1719], ["N", 0.6667, 0.8333, 0.1719], ["N", 0.5, 0.0, 0.1719], ["N", 0.6667, 0.3333, 0.1719], ["N", 0.8333, 0.6667, 0.1719], ["N", 0.8333, 0.1667, 0.1719], ["Ga", 0.0, 0.5, 0.2118], ["Ga", 0.1667, 0.8333, 0.2118], ["Ga", 0.0, 0.0, 0.2118], ["Ga", 0.1667, 0.3333, 0.2118], ["Ga", 0.3333, 0.6667, 0.2118], ["Ga", 0.3333, 0.1667, 0.2118], ["Ga", 0.5, 0.5, 0.2118], ["Ga", 0.6667, 0.8333, 0.2118], ["Ga", 0.5, 0.0, 0.2118], ["Ga", 0.6667, 0.3333, 0.2118], ["Ga", 0.8333, 0.6667, 0.2118], ["Ga", 0.8333, 0.1667, 0.2118], ["N", 0.1667, 0.6667, 0.2248], ["N", 0.3333, 1.0, 0.2248], ["N", 0.1667, 0.1667, 0.2248], ["N", 0.3333, 0.5, 0.2248], ["N", 0.5, 0.8333, 0.2248], ["N", 0.5, 0.3333, 0.2248], ["N", 0.6667, 0.6667, 0.2248], ["N", 0.8333, 1.0, 0.2248], ["N", 0.6667, 0.1667, 0.2248], ["N", 0.8333, 0.5, 0.2248], ["N", 0.0, 0.8333, 0.2248], ["N", 1.0, 0.3333, 0.2248], ["H", 0.3333, 1.0, 0.2456], ["H", 0.1667, 0.1667, 0.2456], ["H", 0.3333, 0.5, 0.2456], ["H", 0.5, 0.8333, 0.2456], ["H", 0.6667, 0.6667, 0.2456], ["H", 0.6667, 0.1667, 0.2456], ["H", 0.8333, 0.5, 0.2456], ["H", 0.0, 0.8333, 0.2456], ["H", 1.0, 0.3333, 0.2456], ["O", 0.2128, 0.7593, 0.7233], ["N", 0.9814, 0.4217, 0.8251], ["Si", 0.7444, 0.2762, 0.8999], ["Si", 0.3327, 0.0188, 0.7862], ["N", 0.8234, 0.9112, 0.6641], ["O", 0.9954, 0.6302, 0.7563], ["Si", 0.5216, 0.0049, 0.6709], ["N", 0.4846, 0.7541, 0.813], ["N", 0.2599, 0.6742, 0.7726], ["O", 0.0112, 0.1985, 0.918], ["O", 0.3609, 0.6488, 0.9616], ["O", 0.6181, 0.0462, 0.6978], ["Si", 0.6134, 0.6245, 0.728], ["Si", 0.9543, 0.6136, 0.6751], ["O", 0.3486, 0.91, 0.8059], ["N", 0.4317, 0.5233, 0.7255], ["O", 0.567, 0.3822, 0.6428], ["N", 0.8635, 0.7675, 0.9423], ["Si", 0.925, 0.0385, 0.6444], ["N", 0.9698, 0.1655, 0.817], ["Si", 0.7227, 0.8026, 0.9381], ["Sn", 0.2394, 0.2442, 0.648], ["O", 0.7241, 0.5732, 0.7411], ["O", 0.0202, 0.7032, 0.9132], ["Si", 0.605, 0.4301, 0.8883], ["O", 0.1469, 0.8531, 0.9586], ["Si", 0.4949, 0.6338, 0.9532], ["N", 0.1703, 0.3736, 0.6133], ["O", 0.0227, 0.0171, 0.7638], ["O", 0.3788, 0.2006, 0.96], ["Sn", 0.0137, 0.3128, 0.6886], ["O", 0.6352, 0.7464, 0.7487], ["Si", 0.8234, 0.4801, 0.9492], ["Si", 0.2635, 0.7613, 0.6924], ["O", 0.6706, 0.1384, 0.9191], ["O", 0.6333, 0.644, 0.6498], ["O", 0.6953, 0.3106, 0.6108], ["N", 0.9783, 0.4776, 0.6057], ["O", 0.7621, 0.9137, 0.7912], ["Si", 0.0379, 0.8315, 0.9328], ["O", 0.7614, 0.5657, 0.8922], ["O", 0.1245, 0.6907, 0.6736], ["Si", 0.6528, 0.1344, 0.7775], ["O", 0.2725, 0.1201, 0.7986], ["N", 0.9949, 0.5584, 0.8659], ["O", 0.0064, 0.0236, 0.6168], ["O", 0.9861, 0.6948, 0.8186], ["Si", 0.168, 0.7366, 0.7554], ["Sn", 0.5292, 0.5406, 0.8269], ["N", 0.3254, 0.4601, 0.6659], ["N", 0.6416, 0.7724, 0.9679], ["O", 0.8386, 0.023, 0.7201], ["O", 0.6332, 0.2984, 0.8822], ["O", 0.9998, 0.0432, 0.9627], ["O", 0.9569, 0.076, 0.8699], ["N", 0.8105, 0.0863, 0.6267], ["O", 0.9512, 0.7724, 0.8665], ["N", 0.8879, 0.4666, 0.6547], ["Si", 0.1105, 0.9567, 0.7454], ["O", 0.7299, 0.9434, 0.8403], ["O", 0.8292, 0.4136, 0.9197], ["N", 0.4937, 0.1325, 0.7704], ["O", 0.5683, 0.9992, 0.9633], ["Si", 0.8386, 0.4704, 0.6209], ["N", 0.1717, 0.4453, 0.7135], ["O", 0.6893, 0.6884, 0.6994], ["O", 0.4902, 0.5124, 0.6084], ["O", 0.3615, 0.6905, 0.6912], ["Si", 0.6235, 0.5341, 0.6278], ["Si", 0.9645, 0.3041, 0.8006], ["Sn", 0.1219, 0.1651, 0.7937], ["O", 0.9101, 0.5764, 0.7068], ["O", 0.344, 0.6987, 0.6087], ["Si", 0.0072, 0.1822, 0.9506], ["O", 0.5202, 0.4564, 0.8653], ["Sn", 0.2475, 0.4956, 0.7529], ["O", 0.2129, 0.6713, 0.8277], ["O", 0.5444, 0.1427, 0.6544], ["N", 0.8286, 0.6453, 0.9573], ["N", 0.8716, 0.1964, 0.6108], ["O", 0.6781, 0.0675, 0.7496], ["N", 0.4743, 0.4785, 0.9645], ["O", 0.415, 0.168, 0.6085], ["N", 0.1966, 0.8984, 0.7654], ["O", 0.74, 0.6731, 0.8293], ["O", 0.5568, 0.907, 0.6519], ["Si", 0.3329, 0.5298, 0.6974], ["O", 0.3617, 0.9213, 0.6819], ["Si", 0.9808, 0.3982, 0.8606], ["Sn", 0.3441, 0.5523, 0.6298], ["N", 0.8564, 0.2589, 0.8791], ["Si", 0.512, 0.3623, 0.9505], ["Si", 0.6978, 0.0544, 0.9428], ["O", 0.9643, 0.9301, 0.8274], ["Si", 0.891, 0.6433, 0.7344], ["N", 0.1185, 0.3415, 0.7799], ["Si", 0.747, 0.1016, 0.719], ["Si", 0.5443, 0.2365, 0.6291], ["Si", 0.0135, 0.3624, 0.6227], ["Si", 0.9837, 0.2139, 0.8864], ["O", 0.5793, 0.6757, 0.923], ["O", 0.8458, 0.1621, 0.961], ["N", 0.9733, 0.3982, 0.655], ["N", 0.6614, 0.3678, 0.9629], ["Si", 0.9286, 0.6417, 0.8854], ["O", 0.1013, 0.3593, 0.8709], ["O", 0.6225, 0.0366, 0.8036], ["Sn", 0.4501, 0.1854, 0.7301], ["N", 0.776, 0.578, 0.6108], ["O", 0.6467, 0.8246, 0.6079], ["O", 0.1276, 0.3206, 0.9642], ["Sn", 0.328, 0.0353, 0.9291], ["Si", 0.7646, 0.7478, 0.6697], ["Si", 0.6388, 0.9012, 0.8117], ["O", 0.5183, 0.3766, 0.9175], ["O", 0.8522, 0.2634, 0.7129], ["Si", 0.6331, 0.9469, 0.6224], ["O", 0.9535, 0.4864, 0.965], ["N", 0.0414, 0.1879, 0.662], ["Si", 0.3362, 0.7529, 0.8051], ["O", 0.8859, 0.7037, 0.6652], ["O", 0.9612, 0.8209, 0.7329], ["O", 0.1273, 0.9799, 0.9178], ["O", 0.5583, 0.015, 0.6055], ["O", 0.7494, 0.955, 0.9275], ["Si", 0.9034, 0.7637, 0.8349], ["Sn", 0.8106, 0.9177, 0.7536], ["Si", 0.8989, 0.0259, 0.8391], ["O", 0.2293, 0.0857, 0.7283], ["O", 0.8172, 0.2644, 0.7838], ["Si", 0.0462, 0.5999, 0.8317]]}, "structure_after_r2scan": {"lattice_angstrom": [[9.567, 5.524, 0.0], [-9.567, 5.524, 0.0], [0.0, 0.0, 49.06]], "sites_fractional": [["Ga", 0.9985, 0.4982, 0.5684], ["Ga", 0.1652, 0.833, 0.5665], ["Ga", 0.9993, 0.0072, 0.5783], ["Ga", 0.1669, 0.3384, 0.5738], ["Ga", 0.3368, 0.6696, 0.5731], ["Ga", 0.3413, 0.1694, 0.5743], ["Ga", 0.4979, 0.5016, 0.5696], ["Ga", 0.6655, 0.834, 0.5711], ["Ga", 0.5057, 0.999, 0.5709], ["Ga", 0.6698, 0.3315, 0.5701], ["Ga", 0.8239, 0.6559, 0.5742], ["Ga", 0.8349, 0.1709, 0.5716], ["N", 0.1692, 0.6685, 0.5585], ["N", 0.3352, 0.0004, 0.5597], ["N", 0.1711, 0.1678, 0.5622], ["N", 0.3324, 0.5018, 0.5585], ["N", 0.4986, 0.8317, 0.5575], ["N", 0.5029, 0.3349, 0.5591], ["N", 0.6675, 0.6677, 0.5588], ["N", 0.8367, 0.0021, 0.5599], ["N", 0.6683, 0.1677, 0.5573], ["N", 0.8311, 0.5, 0.5569], ["N", 0.9949, 0.833, 0.5627], ["N", 0.0025, 0.3322, 0.5571], ["Ga", 0.168, 0.6659, 0.5183], ["Ga", 0.3354, 0.0019, 0.5189], ["Ga", 0.1668, 0.1669, 0.521], ["Ga", 0.3321, 0.5, 0.519], ["Ga", 0.4996, 0.8326, 0.5186], ["Ga", 0.5004, 0.3333, 0.519], ["Ga", 0.6672, 0.6672, 0.5191], ["Ga", 0.8345, 0.0008, 0.5199], ["Ga", 0.6679, 0.1671, 0.5183], ["Ga", 0.8325, 0.5001, 0.5182], ["Ga", 0.9966, 0.8337, 0.5199], ["Ga", 0.0004, 0.3321, 0.5184], ["N", 0.0, 0.5, 0.5059], ["N", 0.1667, 0.8333, 0.5059], ["N", 0.0, 0.0, 0.5059], ["N", 0.1667, 0.3333, 0.5059], ["N", 0.3333, 0.6667, 0.5059], ["N", 0.3333, 0.1667, 0.5059], ["N", 0.5, 0.5, 0.5059], ["N", 0.6667, 0.8333, 0.5059], ["N", 0.5, 0.0, 0.5059], ["N", 0.6667, 0.3333, 0.5059], ["N", 0.8333, 0.6667, 0.5059], ["N", 0.8333, 0.1667, 0.5059], ["Ga", 0.0, 0.5, 0.466], ["Ga", 0.1667, 0.8333, 0.466], ["Ga", 0.0, 0.0, 0.466], ["Ga", 0.1667, 0.3333, 0.466], ["Ga", 0.3333, 0.6667, 0.466], ["Ga", 0.3333, 0.1667, 0.466], ["Ga", 0.5, 0.5, 0.466], ["Ga", 0.6667, 0.8333, 0.466], ["Ga", 0.5, 0.0, 0.466], ["Ga", 0.6667, 0.3333, 0.466], ["Ga", 0.8333, 0.6667, 0.466], ["Ga", 0.8333, 0.1667, 0.466], ["N", 0.1667, 0.6667, 0.453], ["N", 0.3333, 1.0, 0.453], ["N", 0.1667, 0.1667, 0.453], ["N", 0.3333, 0.5, 0.453], ["N", 0.5, 0.8333, 0.453], ["N", 0.5, 0.3333, 0.453], ["N", 0.6667, 0.6667, 0.453], ["N", 0.8333, 1.0, 0.453], ["N", 0.6667, 0.1667, 0.453], ["N", 0.8333, 0.5, 0.453], ["N", 0.0, 0.8333, 0.453], ["N", 1.0, 0.3333, 0.453], ["Ga", 0.1667, 0.6667, 0.4131], ["Ga", 0.3333, 1.0, 0.4131], ["Ga", 0.1667, 0.1667, 0.4131], ["Ga", 0.3333, 0.5, 0.4131], ["Ga", 0.5, 0.8333, 0.4131], ["Ga", 0.5, 0.3333, 0.4131], ["Ga", 0.6667, 0.6667, 0.4131], ["Ga", 0.8333, 1.0, 0.4131], ["Ga", 0.6667, 0.1667, 0.4131], ["Ga", 0.8333, 0.5, 0.4131], ["Ga", 0.0, 0.8333, 0.4131], ["Ga", 1.0, 0.3333, 0.4131], ["N", 0.0, 0.5, 0.4], ["N", 0.1667, 0.8333, 0.4], ["N", 0.0, 0.0, 0.4], ["N", 0.1667, 0.3333, 0.4], ["N", 0.3333, 0.6667, 0.4], ["N", 0.3333, 0.1667, 0.4], ["N", 0.5, 0.5, 0.4], ["N", 0.6667, 0.8333, 0.4], ["N", 0.5, 0.0, 0.4], ["N", 0.6667, 0.3333, 0.4], ["N", 0.8333, 0.6667, 0.4], ["N", 0.8333, 0.1667, 0.4], ["Ga", 0.0, 0.5, 0.3602], ["Ga", 0.1667, 0.8333, 0.3602], ["Ga", 0.0, 0.0, 0.3602], ["Ga", 0.1667, 0.3333, 0.3602], ["Ga", 0.3333, 0.6667, 0.3602], ["Ga", 0.3333, 0.1667, 0.3602], ["Ga", 0.5, 0.5, 0.3602], ["Ga", 0.6667, 0.8333, 0.3602], ["Ga", 0.5, 0.0, 0.3602], ["Ga", 0.6667, 0.3333, 0.3602], ["Ga", 0.8333, 0.6667, 0.3602], ["Ga", 0.8333, 0.1667, 0.3602], ["N", 0.1667, 0.6667, 0.3471], ["N", 0.3333, 1.0, 0.3471], ["N", 0.1667, 0.1667, 0.3471], ["N", 0.3333, 0.5, 0.3471], ["N", 0.5, 0.8333, 0.3471], ["N", 0.5, 0.3333, 0.3471], ["N", 0.6667, 0.6667, 0.3471], ["N", 0.8333, 1.0, 0.3471], ["N", 0.6667, 0.1667, 0.3471], ["N", 0.8333, 0.5, 0.3471], ["N", 0.0, 0.8333, 0.3471], ["N", 1.0, 0.3333, 0.3471], ["H", 0.3333, 1.0, 0.3263], ["H", 0.1667, 0.1667, 0.3263], ["H", 0.3333, 0.5, 0.3263], ["H", 0.5, 0.8333, 0.3263], ["H", 0.6667, 0.6667, 0.3263], ["H", 0.6667, 0.1667, 0.3263], ["H", 0.8333, 0.5, 0.3263], ["H", 0.0, 0.8333, 0.3263], ["H", 1.0, 0.3333, 0.3263], ["Ga", 0.9965, 0.4995, 0.0006], ["Ga", 0.1609, 0.8319, 0.9968], ["Ga", 0.9996, 0.0043, 0.9991], ["Ga", 0.1677, 0.3355, 0.0001], ["Ga", 0.3352, 0.6649, 0.9983], ["Ga", 0.3372, 0.169, 0.9988], ["Ga", 0.4962, 0.4956, 0.0023], ["Ga", 0.6645, 0.828, 0.0031], ["Ga", 0.509, 0.9981, 0.999], ["Ga", 0.6668, 0.338, 0.0004], ["Ga", 0.8249, 0.6626, 0.9982], ["Ga", 0.8342, 0.1689, 0.0015], ["N", 0.1679, 0.6691, 0.0108], ["N", 0.3352, 0.9976, 0.0096], ["N", 0.1703, 0.167, 0.0124], ["N", 0.3296, 0.4994, 0.014], ["N", 0.497, 0.8311, 0.014], ["N", 0.4979, 0.3291, 0.0144], ["N", 0.6655, 0.6596, 0.0154], ["N", 0.8324, 0.0011, 0.0135], ["N", 0.6681, 0.1699, 0.0127], ["N", 0.8325, 0.5032, 0.0141], ["N", 0.9961, 0.8338, 0.011], ["N", 0.9993, 0.3341, 0.0136], ["Ga", 0.1676, 0.6675, 0.0517], ["Ga", 0.3336, 0.9995, 0.0514], ["Ga", 0.1677, 0.1671, 0.0524], ["Ga", 0.3326, 0.5003, 0.0531], ["Ga", 0.4987, 0.8326, 0.0531], ["Ga", 0.4997, 0.3327, 0.0533], ["Ga", 0.6673, 0.6651, 0.0539], ["Ga", 0.8337, 0.0003, 0.0531], ["Ga", 0.6667, 0.1674, 0.0527], ["Ga", 0.8329, 0.501, 0.053], ["Ga", 0.9988, 0.8328, 0.0517], ["Ga", 0.0002, 0.3338, 0.0531], ["N", 0.0, 0.5, 0.066], ["N", 0.1667, 0.8333, 0.066], ["N", 0.0, 0.0, 0.066], ["N", 0.1667, 0.3333, 0.066], ["N", 0.3333, 0.6667, 0.066], ["N", 0.3333, 0.1667, 0.066], ["N", 0.5, 0.5, 0.066], ["N", 0.6667, 0.8333, 0.066], ["N", 0.5, 0.0, 0.066], ["N", 0.6667, 0.3333, 0.066], ["N", 0.8333, 0.6667, 0.066], ["N", 0.8333, 0.1667, 0.066], ["Ga", 0.0, 0.5, 0.1059], ["Ga", 0.1667, 0.8333, 0.1059], ["Ga", 0.0, 0.0, 0.1059], ["Ga", 0.1667, 0.3333, 0.1059], ["Ga", 0.3333, 0.6667, 0.1059], ["Ga", 0.3333, 0.1667, 0.1059], ["Ga", 0.5, 0.5, 0.1059], ["Ga", 0.6667, 0.8333, 0.1059], ["Ga", 0.5, 0.0, 0.1059], ["Ga", 0.6667, 0.3333, 0.1059], ["Ga", 0.8333, 0.6667, 0.1059], ["Ga", 0.8333, 0.1667, 0.1059], ["N", 0.1667, 0.6667, 0.1189], ["N", 0.3333, 1.0, 0.1189], ["N", 0.1667, 0.1667, 0.1189], ["N", 0.3333, 0.5, 0.1189], ["N", 0.5, 0.8333, 0.1189], ["N", 0.5, 0.3333, 0.1189], ["N", 0.6667, 0.6667, 0.1189], ["N", 0.8333, 1.0, 0.1189], ["N", 0.6667, 0.1667, 0.1189], ["N", 0.8333, 0.5, 0.1189], ["N", 0.0, 0.8333, 0.1189], ["N", 1.0, 0.3333, 0.1189], ["Ga", 0.1667, 0.6667, 0.1588], ["Ga", 0.3333, 1.0, 0.1588], ["Ga", 0.1667, 0.1667, 0.1588], ["Ga", 0.3333, 0.5, 0.1588], ["Ga", 0.5, 0.8333, 0.1588], ["Ga", 0.5, 0.3333, 0.1588], ["Ga", 0.6667, 0.6667, 0.1588], ["Ga", 0.8333, 1.0, 0.1588], ["Ga", 0.6667, 0.1667, 0.1588], ["Ga", 0.8333, 0.5, 0.1588], ["Ga", 0.0, 0.8333, 0.1588], ["Ga", 1.0, 0.3333, 0.1588], ["N", 0.0, 0.5, 0.1719], ["N", 0.1667, 0.8333, 0.1719], ["N", 0.0, 0.0, 0.1719], ["N", 0.1667, 0.3333, 0.1719], ["N", 0.3333, 0.6667, 0.1719], ["N", 0.3333, 0.1667, 0.1719], ["N", 0.5, 0.5, 0.1719], ["N", 0.6667, 0.8333, 0.1719], ["N", 0.5, 0.0, 0.1719], ["N", 0.6667, 0.3333, 0.1719], ["N", 0.8333, 0.6667, 0.1719], ["N", 0.8333, 0.1667, 0.1719], ["Ga", 0.0, 0.5, 0.2118], ["Ga", 0.1667, 0.8333, 0.2118], ["Ga", 0.0, 0.0, 0.2118], ["Ga", 0.1667, 0.3333, 0.2118], ["Ga", 0.3333, 0.6667, 0.2118], ["Ga", 0.3333, 0.1667, 0.2118], ["Ga", 0.5, 0.5, 0.2118], ["Ga", 0.6667, 0.8333, 0.2118], ["Ga", 0.5, 0.0, 0.2118], ["Ga", 0.6667, 0.3333, 0.2118], ["Ga", 0.8333, 0.6667, 0.2118], ["Ga", 0.8333, 0.1667, 0.2118], ["N", 0.1667, 0.6667, 0.2248], ["N", 0.3333, 1.0, 0.2248], ["N", 0.1667, 0.1667, 0.2248], ["N", 0.3333, 0.5, 0.2248], ["N", 0.5, 0.8333, 0.2248], ["N", 0.5, 0.3333, 0.2248], ["N", 0.6667, 0.6667, 0.2248], ["N", 0.8333, 1.0, 0.2248], ["N", 0.6667, 0.1667, 0.2248], ["N", 0.8333, 0.5, 0.2248], ["N", 0.0, 0.8333, 0.2248], ["N", 1.0, 0.3333, 0.2248], ["H", 0.3333, 1.0, 0.2456], ["H", 0.1667, 0.1667, 0.2456], ["H", 0.3333, 0.5, 0.2456], ["H", 0.5, 0.8333, 0.2456], ["H", 0.6667, 0.6667, 0.2456], ["H", 0.6667, 0.1667, 0.2456], ["H", 0.8333, 0.5, 0.2456], ["H", 0.0, 0.8333, 0.2456], ["H", 1.0, 0.3333, 0.2456], ["O", 0.2089, 0.748, 0.7224], ["N", 0.9836, 0.4242, 0.825], ["Si", 0.7457, 0.2766, 0.8998], ["Si", 0.3331, 0.0237, 0.7838], ["N", 0.8216, 0.9112, 0.6616], ["O", 0.99, 0.6423, 0.7553], ["Si", 0.5114, 0.0034, 0.6711], ["N", 0.4779, 0.7566, 0.8122], ["N", 0.251, 0.6771, 0.7722], ["O", 0.0099, 0.1966, 0.9175], ["O", 0.3629, 0.6508, 0.9614], ["O", 0.6002, 0.047, 0.6993], ["Si", 0.6093, 0.6443, 0.7274], ["Si", 0.9388, 0.6079, 0.6751], ["O", 0.345, 0.9151, 0.8038], ["N", 0.427, 0.535, 0.7262], ["O", 0.5641, 0.384, 0.6435], ["N", 0.8635, 0.7674, 0.9414], ["Si", 0.9285, 0.0443, 0.6434], ["N", 0.9653, 0.1628, 0.8153], ["Si", 0.7231, 0.8029, 0.938], ["Sn", 0.2503, 0.2228, 0.665], ["O", 0.7259, 0.605, 0.7417], ["O", 0.0193, 0.7014, 0.913], ["Si", 0.6038, 0.4274, 0.8883], ["O", 0.1466, 0.8506, 0.9585], ["Si", 0.4945, 0.6323, 0.9531], ["N", 0.1616, 0.3775, 0.6113], ["O", 0.0154, 0.0197, 0.7615], ["O", 0.381, 0.1996, 0.96], ["Sn", 0.0095, 0.3125, 0.6876], ["O", 0.627, 0.7774, 0.7437], ["Si", 0.8273, 0.4813, 0.9488], ["Si", 0.2511, 0.7548, 0.691], ["O", 0.6727, 0.1405, 0.9192], ["O", 0.6229, 0.6465, 0.6479], ["O", 0.6833, 0.3071, 0.6106], ["N", 0.9671, 0.4762, 0.6051], ["O", 0.755, 0.9038, 0.7911], ["Si", 0.0398, 0.8306, 0.9326], ["O", 0.759, 0.565, 0.8919], ["O", 0.1086, 0.6899, 0.6733], ["Si", 0.655, 0.1408, 0.7772], ["O", 0.2752, 0.1294, 0.7948], ["N", 0.9918, 0.5583, 0.8656], ["O", 0.0069, 0.0259, 0.6157], ["O", 0.977, 0.6913, 0.8182], ["Si", 0.1631, 0.7414, 0.7543], ["Sn", 0.5254, 0.54, 0.828], ["N", 0.3285, 0.4473, 0.6677], ["N", 0.6423, 0.7708, 0.9679], ["O", 0.8383, 0.0338, 0.7174], ["O", 0.6345, 0.2981, 0.8819], ["O", 0.9984, 0.0405, 0.9623], ["O", 0.957, 0.078, 0.8688], ["N", 0.8094, 0.0927, 0.6284], ["O", 0.949, 0.7723, 0.8664], ["N", 0.8809, 0.4624, 0.6545], ["Si", 0.109, 0.9663, 0.7428], ["O", 0.7264, 0.9449, 0.8399], ["O", 0.8315, 0.4154, 0.9191], ["N", 0.4975, 0.1376, 0.7686], ["O", 0.5692, 0.9988, 0.9633], ["Si", 0.8291, 0.4669, 0.6212], ["N", 0.1655, 0.4387, 0.7133], ["O", 0.6749, 0.6879, 0.6973], ["O", 0.4812, 0.5018, 0.6079], ["O", 0.3435, 0.6787, 0.6869], ["Si", 0.6165, 0.5325, 0.6275], ["Si", 0.9641, 0.3069, 0.8004], ["Sn", 0.1184, 0.1659, 0.7922], ["O", 0.8911, 0.5731, 0.7067], ["O", 0.3488, 0.6887, 0.6104], ["Si", 0.007, 0.1804, 0.9502], ["O", 0.517, 0.4501, 0.865], ["Sn", 0.2415, 0.5018, 0.7527], ["O", 0.2087, 0.6795, 0.8274], ["O", 0.5333, 0.1411, 0.6547], ["N", 0.8288, 0.6459, 0.9572], ["N", 0.87, 0.1986, 0.6101], ["O", 0.6896, 0.0735, 0.7495], ["N", 0.4733, 0.4769, 0.9641], ["O", 0.4007, 0.1724, 0.6099], ["N", 0.1997, 0.9089, 0.7619], ["O", 0.7339, 0.6734, 0.83], ["O", 0.5573, 0.9119, 0.6529], ["Si", 0.3265, 0.5274, 0.6975], ["O", 0.3495, 0.9151, 0.6806], ["Si", 0.9823, 0.4001, 0.8605], ["Sn", 0.3313, 0.5305, 0.6311], ["N", 0.8572, 0.2597, 0.8787], ["Si", 0.5115, 0.3608, 0.9502], ["Si", 0.6984, 0.0551, 0.9429], ["O", 0.9593, 0.9281, 0.8269], ["Si", 0.889, 0.6589, 0.7332], ["N", 0.1133, 0.3415, 0.7786], ["Si", 0.7418, 0.1074, 0.7171], ["Si", 0.5347, 0.2363, 0.6296], ["Si", 0.0082, 0.364, 0.6217], ["Si", 0.9839, 0.2143, 0.8859], ["O", 0.58, 0.6763, 0.923], ["O", 0.8467, 0.1617, 0.9607], ["N", 0.9736, 0.4007, 0.6543], ["N", 0.6639, 0.3713, 0.9623], ["Si", 0.9265, 0.6413, 0.8853], ["O", 0.1022, 0.3592, 0.8703], ["O", 0.6239, 0.0386, 0.8024], ["Sn", 0.4521, 0.2043, 0.7302], ["N", 0.7667, 0.5736, 0.6101], ["O", 0.6496, 0.8323, 0.6078], ["O", 0.1285, 0.3183, 0.9637], ["Sn", 0.3293, 0.0317, 0.9291], ["Si", 0.7541, 0.7471, 0.6683], ["Si", 0.6335, 0.9001, 0.8115], ["O", 0.5163, 0.3736, 0.9172], ["O", 0.8409, 0.268, 0.7094], ["Si", 0.6361, 0.9523, 0.6236], ["O", 0.9569, 0.4883, 0.9647], ["N", 0.0484, 0.186, 0.6629], ["Si", 0.3309, 0.757, 0.8045], ["O", 0.8685, 0.6941, 0.6639], ["O", 0.9747, 0.8324, 0.7275], ["O", 0.1301, 0.9782, 0.9174], ["O", 0.5549, 0.0149, 0.6063], ["O", 0.7477, 0.9541, 0.9274], ["Si", 0.898, 0.7624, 0.835], ["Sn", 0.7999, 0.9426, 0.7535], ["Si", 0.8956, 0.0258, 0.8383], ["O", 0.2291, 0.1028, 0.727], ["O", 0.8173, 0.2711, 0.7834], ["Si", 0.0419, 0.601, 0.8315]]}, "definitions": "The barrier for holes is the channel's valence edge less the insulator's, and that for electrons is the insulator's conduction edge less the channel's. By our own rule, the glass's valence edge passes over one filled level for every 20 anions, which in oxides usually puts it 0.2 to 0.7 eV under the highest, and with nitrogen can put it further. Its conduction edge passes over up to as many empty levels that are spread over fewer than ten atoms.", "notes_on_the_results": {"why_null": "Most of this design's stacks have no gap, so charge can cross their interfaces and pin the line-up. The mean barriers are left null, as are those of each stack with no gap."}, "run_times": ["r²SCAN and HSE06 on the channel's crystal (4 atoms): 11 s on 16 vCPUs (Intel Xeon).", "melt, quench and vibrations of the glass with PET-MAD, 6 runs (123 atoms): 2,297 to 3,417 s each on 4 vCPUs (AMD EPYC).", "r²SCAN relaxation of the glass in the DFT code, 4 runs (123 atoms): 362 to 623 s each on 16 vCPUs (Intel Xeon).", "levels of the glass in the DFT code, once with HSE06 and twice with dielectric-dependent PBE0, 4 runs (123 atoms): 435 to 542 s each on 16 vCPUs (Intel Xeon).", "r²SCAN relaxation of the glass in the DFT code, with no result, 2 runs: 536 to 1,487 s each on 16 vCPUs (Intel Xeon).", "melt and quench of the insulator on the channel with PET-MAD, 10 runs (299 atoms): 1,091 to 2,646 s each on 16 vCPUs (AMD EPYC, Intel Xeon).", "r²SCAN relaxation of the stack in the DFT code, 10 runs (389 atoms): 500 to 1,036 s each on 16 vCPUs (Intel Xeon)."]}